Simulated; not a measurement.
{"material": "amorphous SiO₂/largely crystalline HfO₂ with an oxide layer of 50% In and 50% Sr", "family": "dipole layers between amorphous silica and largely crystalline hafnia", "design": {"dopant": "Sr", "codopant": "In", "share": 50}, "added_cations_1e14_per_cm2": {"In": 3.63, "Sr": 3.63}, "method": "Learned potentials made this structure. NEP89 quenched the two films, and PET-MAD relaxed them, and then, with every mass set to 25 u, melted the middle of the stack at 5000 K, held it at 3200 K for 4.5 ps, cooled it to 1400 K in 9 ps and then to 100 K, and relaxed it. r²SCAN at 500 eV (PAW, Γ point, dipole correction) then relaxed it for up to 12 steps, towards 0.12 eV/Å. Atoms tagged 0 stayed where the potentials put them, and those tagged 2 moved as one body. The undoped stacks' and crystalline oxides' values were calculated beforehand in the DFT code, with the same PAW files. A threshold shift is the vacuum step of a blank, which is the same stack with a layer of HfO₂, less this stack's.", "check_against_measurements": "This method missed its check: for six elements, differences between mean shifts were 0.32 V off, where 0.25 was allowed and predicting no change gives 0.44. That supports a large change's direction, and not its size. The other quantities are unchecked. No measured shift was compared for In. Measured with Sr alone, in other stacks: the most negative of five caps of unknown dose (Kirsch et al., Applied Physics Letters, 2008), whose shifts were 0.25 to 0.6 V in size (Sivasubramani et al., VLSI Symposium 2007).", "limits": "There is no silicon channel, gate metal or fixed charge, and the layer was put at the interface by hand. The potentials have no explicit long-range electrostatics. PET-MAD's energies favour large dipoles more than r²SCAN's do, so it probably exaggerates differences between layers. The slab's free faces can set its gap. The melt's height is fixed by an assumed volume for each oxide, which the added thickness mostly repeats.", "note": "This is one small glass. Its step scatters from glass to glass by 0.6 to 1.2 V, depending on the layer, so only the mean of many is a prediction. A state's shares are as the DFT code divides it among the atoms, and another division would give other shares.", "zero_of_the_shifts": "The blank only adds HfO₂ to HfO₂, which should shift nothing, yet its vacuum step lies 0.26 ± 0.05 V from that of the stack with no layer, for an unknown cause. So the zero of these shifts is unsure by about that much, and those from the blank were mostly more negative than the measured ones.", "threshold_shift_of_all_cells_V": {"mean": -0.814, "standard_error": 0.07, "cells": 127, "mean_from_the_stack_with_no_layer": -0.549}, "r2SCAN": {"vacuum_step_hafnia_less_silica_eV": -1.038, "slab_gap_eV": 2.756, "highest_filled_state_shares": {"O": 0.95, "Si": 0.0, "Hf": 0.01, "In": 0.02, "Sr": 0.02}, "lowest_empty_state_shares": {"O": 0.57, "Si": 0.02, "Hf": 0.02, "In": 0.36, "Sr": 0.03}, "threshold_shift_V": -0.521, "largest_force_left_eV_per_angstrom": 1.259, "dopants": {"In": {"effective_coordination_number": 3.88, "oxygen_bond_angstrom": 2.067, "share_of_its_oxygens_on_Si": 0.31, "share_of_its_oxygens_on_Hf": 0.54}, "Sr": {"effective_coordination_number": 5.33, "oxygen_bond_angstrom": 2.521, "share_of_its_oxygens_on_Si": 0.42, "share_of_its_oxygens_on_Hf": 0.47}}, "Si_O_Si_bridges": 46, "oxygens_on_one_Si": 5, "O_O_bonds": 0}, "structure_from_the_learned_potentials": {"cell_angstrom": [10.5, 10.5, 29.0], "elements": "O O Si O O O O Si Si O O Si O O O Si O O Si Si Si O O Si O O O Si O O Si Si O O O O O Si Si O O O Si Si O O Si O O Si O O O O O O O O O Si O Si Si O O O O Si Si O O Si O Hf O Hf O Hf Hf O O Hf Hf O O O O Hf O O O O O O O Hf O Hf O Hf O Hf O O Hf O O Hf O O O Hf O Hf O O O O O Hf O O O Hf O O O O Hf Hf O Hf Hf Hf O O O Hf O O O O O Hf O In O In O O O Sr Sr In O O O In O Sr Sr O", "tags": "011101000101001110010010000011001100010010101110111010100001101011110111112211121121222211222112111112122111222222221111121112121221121222211222111111111111111111", "positions_angstrom": [[2.293, 9.936, 7.242], [7.845, 0.428, 9.863], [5.539, 7.766, 13.192], [4.568, 6.46, 12.916], [10.026, 10.475, 7.447], [7.115, 7.529, 12.699], [7.614, 9.796, 6.138], [3.198, 8.731, 6.648], [0.568, 2.601, 8.715], [1.47, 1.329, 14.34], [9.346, 1.275, 5.35], [5.068, 0.115, 12.394], [1.461, 1.271, 8.723], [9.196, 4.045, 5.482], [6.073, 3.319, 12.926], [5.234, 5.376, 9.377], [5.563, 8.053, 14.764], [6.15, 9.936, 8.294], [1.002, 10.329, 8.142], [6.899, 3.786, 11.623], [3.392, 6.002, 7.524], [3.493, 7.612, 7.8], [7.803, 5.054, 12.051], [0.441, 7.893, 5.847], [5.853, 1.203, 6.332], [0.282, 7.858, 7.489], [1.754, 5.787, 7.59], [6.083, 5.442, 6.789], [4.6, 6.53, 10.339], [5.398, 0.516, 10.846], [0.398, 6.431, 8.299], [9.341, 2.633, 6.271], [6.043, 4.295, 10.306], [1.831, 2.602, 12.114], [2.081, 8.043, 5.576], [0.166, 2.857, 7.173], [4.703, 9.292, 6.166], [1.798, 3.946, 11.164], [6.062, 10.117, 6.678], [10.09, 9.16, 5.266], [2.216, 7.013, 11.689], [6.029, 2.026, 8.793], [3.599, 6.205, 11.597], [9.2, 10.286, 6.042], [0.833, 9.532, 9.542], [1.428, 3.665, 9.608], [0.499, 9.818, 11.1], [9.614, 5.577, 7.704], [9.853, 0.482, 11.371], [2.149, 1.178, 12.87], [9.692, 2.385, 9.541], [6.267, 6.156, 8.232], [1.954, 6.3, 14.79], [4.55, 5.86, 6.323], [0.143, 8.395, 11.69], [10.116, 6.56, 5.336], [7.469, 5.895, 6.016], [5.995, 3.833, 6.793], [8.076, 2.392, 7.251], [6.292, 0.561, 9.475], [4.87, 8.999, 12.362], [9.087, 5.544, 6.127], [8.859, 1.469, 10.554], [3.85, 4.76, 8.494], [1.739, 10.427, 11.956], [0.765, 4.967, 11.862], [3.273, 4.608, 11.417], [0.534, 6.732, 11.543], [6.465, 2.39, 7.275], [7.938, 2.522, 11.395], [0.301, 6.534, 9.886], [8.209, 6.302, 12.967], [6.473, 4.575, 19.975], [8.12, 0.901, 19.704], [4.67, 0.507, 21.724], [8.162, 1.769, 23.303], [6.173, 0.339, 13.584], [1.22, 5.883, 19.586], [3.101, 3.494, 17.995], [6.408, 2.92, 23.732], [4.781, 4.719, 17.998], [6.328, 8.64, 18.375], [9.908, 4.354, 22.201], [6.653, 3.333, 16.013], [4.669, 5.757, 21.719], [9.915, 0.478, 23.677], [1.158, 0.512, 21.72], [4.664, 7.016, 23.3], [8.157, 2.14, 18.093], [9.992, 7.088, 19.82], [9.917, 8.17, 23.73], [8.165, 8.485, 21.917], [4.667, 8.484, 21.912], [6.583, 9.899, 19.968], [8.156, 7.635, 18.113], [4.663, 1.769, 23.303], [4.541, 9.916, 18.219], [4.706, 5.998, 19.609], [8.693, 0.983, 14.719], [6.401, 3.289, 18.27], [6.849, 9.749, 16.865], [1.159, 1.77, 23.302], [0.587, 1.697, 17.673], [1.159, 3.236, 21.911], [1.161, 7.02, 23.297], [2.907, 9.935, 20.123], [2.957, 3.795, 16.123], [9.912, 3.321, 18.361], [6.418, 0.479, 23.675], [4.662, 3.231, 21.908], [2.911, 5.727, 23.663], [9.915, 9.606, 22.204], [8.158, 5.762, 21.72], [2.91, 4.35, 22.198], [8.159, 3.235, 21.913], [1.153, 5.76, 21.717], [4.75, 2.125, 17.899], [3.018, 4.61, 20.007], [10.055, 8.933, 16.223], [10.039, 8.471, 18.302], [6.422, 7.111, 19.919], [2.912, 8.167, 23.729], [2.745, 1.901, 19.409], [4.533, 0.859, 19.59], [9.84, 4.603, 20.037], [6.412, 5.727, 23.676], [6.327, 1.931, 19.855], [6.412, 8.169, 23.734], [2.933, 8.596, 18.386], [6.418, 9.602, 22.206], [8.17, 0.511, 21.722], [1.101, 0.736, 19.546], [8.164, 6.081, 19.615], [6.41, 4.354, 22.203], [9.941, 1.945, 19.937], [9.91, 2.921, 23.73], [2.912, 0.478, 23.671], [8.164, 7.017, 23.304], [2.911, 2.918, 23.728], [1.178, 4.376, 18.23], [1.208, 9.718, 18.278], [1.164, 8.486, 21.906], [9.908, 5.728, 23.673], [2.915, 9.602, 22.203], [3.772, 0.914, 13.032], [1.194, 7.861, 15.662], [9.631, 9.885, 19.789], [10.389, 1.331, 15.753], [8.206, 4.771, 17.97], [2.954, 8.704, 16.337], [4.733, 7.371, 17.989], [7.973, 9.087, 14.889], [4.175, 6.107, 15.722], [8.259, 4.628, 15.87], [2.915, 7.109, 19.796], [8.066, 6.143, 14.595], [9.964, 3.5, 16.07], [7.03, 2.114, 14.288], [9.754, 6.571, 12.696], [4.658, 10.274, 15.762], [1.303, 4.129, 14.427], [1.16, 7.198, 17.898]]}, "structure_after_r2SCAN": {"cell_angstrom": [10.5, 10.5, 29.0], "elements": "O O Si O O O O Si Si O O Si O O O Si O O Si Si Si O O Si O O O Si O O Si Si O O O O O Si Si O O O Si Si O O Si O O Si O O O O O O O O O Si O Si Si O O O O Si Si O O Si O Hf O Hf O Hf Hf O O Hf Hf O O O O Hf O O O O O O O Hf O Hf O Hf O Hf O O Hf O O Hf O O O Hf O Hf O O O O O Hf O O O Hf O O O O Hf Hf O Hf Hf Hf O O O Hf O O O O O Hf O In O In O O O Sr Sr In O O O In O Sr Sr O", "tags": "011101000101001110010010000011001100010010101110111010100001101011110111112211121121222211222112111112122111222222221111121112121221121222211222111111111111111111", "positions_angstrom": [[2.293, 9.936, 7.242], [7.878, 0.437, 9.848], [5.522, 7.807, 13.143], [4.598, 6.46, 12.876], [10.026, 10.475, 7.447], [7.064, 7.579, 12.539], [7.614, 9.796, 6.138], [3.198, 8.731, 6.648], [0.568, 2.601, 8.715], [1.528, 1.042, 14.106], [9.346, 1.275, 5.35], [5.06, 0.071, 12.273], [1.461, 1.271, 8.723], [9.196, 4.045, 5.482], [6.0, 3.328, 12.755], [5.243, 5.368, 9.341], [5.614, 8.136, 14.703], [6.15, 9.936, 8.294], [1.002, 10.329, 8.142], [6.886, 3.791, 11.508], [3.392, 6.002, 7.524], [3.493, 7.612, 7.8], [7.773, 5.076, 11.899], [0.441, 7.893, 5.847], [5.853, 1.203, 6.332], [0.282, 7.858, 7.489], [1.754, 5.787, 7.59], [6.083, 5.442, 6.789], [4.652, 6.518, 10.321], [5.413, 0.468, 10.76], [0.398, 6.431, 8.299], [9.341, 2.633, 6.271], [6.064, 4.246, 10.175], [1.802, 2.638, 12.056], [2.081, 8.043, 5.576], [0.166, 2.857, 7.173], [4.703, 9.292, 6.166], [1.812, 3.982, 11.11], [6.062, 10.117, 6.678], [10.09, 9.16, 5.266], [2.264, 7.012, 11.577], [6.029, 2.026, 8.793], [3.634, 6.198, 11.556], [9.2, 10.286, 6.042], [0.758, 9.469, 9.484], [1.432, 3.693, 9.562], [0.561, 9.822, 11.039], [9.614, 5.577, 7.704], [9.904, 0.464, 11.36], [2.211, 1.166, 12.654], [9.706, 2.396, 9.559], [6.267, 6.156, 8.232], [2.003, 6.133, 14.436], [4.55, 5.86, 6.323], [0.336, 8.454, 11.811], [10.116, 6.56, 5.336], [7.469, 5.895, 6.016], [5.995, 3.833, 6.793], [8.076, 2.392, 7.251], [6.33, 0.563, 9.44], [4.766, 8.975, 12.295], [9.087, 5.544, 6.127], [8.895, 1.454, 10.565], [3.85, 4.76, 8.494], [1.924, 10.525, 11.568], [0.775, 5.005, 11.8], [3.296, 4.607, 11.377], [0.575, 6.761, 11.502], [6.465, 2.39, 7.275], [7.968, 2.513, 11.415], [0.278, 6.607, 9.871], [8.156, 6.349, 12.787], [6.383, 4.337, 19.42], [8.017, 0.485, 18.936], [4.602, 0.244, 21.137], [8.094, 1.506, 22.716], [6.149, 0.265, 13.467], [1.139, 5.69, 18.988], [2.972, 3.18, 17.508], [6.34, 2.657, 23.145], [4.667, 4.417, 17.491], [6.322, 8.331, 17.921], [9.841, 4.091, 21.614], [6.559, 3.247, 15.567], [4.602, 5.493, 21.132], [9.848, 0.215, 23.09], [1.091, 0.249, 21.133], [4.596, 6.753, 22.713], [8.105, 1.968, 17.516], [9.916, 6.867, 19.221], [9.85, 7.906, 23.143], [8.098, 8.222, 21.33], [4.599, 8.22, 21.325], [6.364, 9.592, 19.514], [8.092, 7.249, 17.44], [4.595, 1.506, 22.716], [4.647, 9.63, 17.57], [4.602, 5.734, 19.042], [8.712, 0.806, 14.305], [6.332, 3.038, 17.746], [7.683, 9.874, 17.27], [1.092, 1.506, 22.715], [0.779, 1.597, 17.141], [1.091, 2.973, 21.324], [1.094, 6.756, 22.71], [2.942, 9.632, 19.503], [2.993, 3.45, 15.607], [9.858, 3.069, 17.815], [6.351, 0.215, 23.088], [4.594, 2.967, 21.321], [2.844, 5.464, 23.075], [9.847, 9.343, 21.617], [8.09, 5.499, 21.133], [2.843, 4.086, 21.611], [8.092, 2.972, 21.326], [1.086, 5.497, 21.13], [4.676, 1.813, 17.307], [2.918, 4.363, 19.428], [10.14, 9.028, 15.652], [9.914, 8.32, 17.758], [6.367, 6.886, 19.344], [2.845, 7.904, 23.141], [2.754, 1.627, 18.954], [4.546, 0.544, 19.027], [9.803, 4.358, 19.461], [6.345, 5.464, 23.089], [6.297, 1.624, 19.249], [6.345, 7.905, 23.147], [2.896, 8.387, 17.791], [6.35, 9.339, 21.619], [8.102, 0.248, 21.135], [1.071, 0.521, 19.03], [8.128, 5.819, 19.057], [6.343, 4.09, 21.616], [9.865, 1.625, 19.274], [9.842, 2.657, 23.143], [2.845, 0.214, 23.084], [8.096, 6.753, 22.717], [2.844, 2.655, 23.141], [1.116, 4.225, 17.601], [1.131, 9.519, 17.781], [1.097, 8.223, 21.319], [9.841, 5.465, 23.085], [2.848, 9.339, 21.616], [3.825, 0.971, 12.868], [1.218, 7.782, 15.1], [9.632, 9.576, 19.359], [10.402, 0.876, 15.404], [8.128, 4.519, 17.492], [2.834, 8.802, 15.791], [4.667, 7.097, 17.424], [7.912, 9.077, 14.708], [4.263, 5.62, 15.266], [8.213, 4.492, 15.436], [2.827, 6.863, 19.182], [7.996, 6.185, 14.406], [9.82, 3.248, 15.608], [7.144, 2.046, 13.914], [9.693, 6.628, 12.51], [4.266, 10.627, 15.377], [1.164, 3.98, 14.266], [1.056, 7.063, 17.29]]}, "run_times": ["melt and quench of 2 cells with the learned potential PET-MAD, 64 runs (162 atoms): 3,182 to 5,678 s each on 4 vCPUs (AMD EPYC, Intel Xeon).", "r²SCAN relaxation, 128 runs (162 atoms): 132 to 921 s each on 16 vCPUs (AMD EPYC, Intel Xeon).", "HSE06 single point, 4 runs (162 atoms): 503 to 770 s each on 16 vCPUs (AMD EPYC)."]}